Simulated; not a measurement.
{"formula": "EuRuB4", "space_group": "Pbam", "property": "Mössbauer parameters", "of": {"nucleus": "151Eu"}, "method": {"name": "r²SCAN", "program": "dft", "known_error": "In our tests its isomer shifts missed 26 measured ones by 1.3 mm/s on average, of a range of 14."}, "notes": ["The parameters are for atoms at rest. Velocities are for the γ ray of 21.54 keV. The coupling is eQVzz, for the ground level's tabulated quadrupole moment Q of +903 mb (Stone, IAEA, INDC(NDS)-0833, 2021).", "The isomer shift is against EuF₃, from the density at the nucleus by a straight line that is fitted to the measured shifts of 26 sites. It spreads the shifts of Eu(II) about half as widely again as they are measured. For Eu(III) it has held only in oxides and a fluoride. Beside Cl and Br, r²SCAN left that ion partly divalent, and its shift 4 mm/s too low. We haven't compared this nucleus's calculated couplings with measured ones.", "Spin–orbit coupling is left out, which can move the gradients at and beside Eu. In our tests it moved some heavy elements' by next to nothing, and Bi's in Bi₂Se₃ by over half.", "The gradients are those of the magnetic state, whose order, uneven filling of the orbitals or slight distortion can give a site a gradient or an asymmetry that the structure's symmetry forbids.", "In a metal, Eu that is really trivalent or of intermediate valence can come out too nearly divalent, with a shift that is several mm/s too low.", "The remaining notes are on the crystal's structure and ground state.", "r²SCAN puts Eu's filled 4f levels too high, which narrows the gap of a compound of divalent Eu or closes it, and its volume can be 5% too small. It also binds trivalent Eu too weakly, by about 0.6 eV for each Eu atom beyond its usual error, in our test against measurement.", "r²SCAN can choose the wrong magnetic order in a metal."], "caution": "The crystal's structure or ground state is in some doubt; see the notes after the results.", "structure": {"cell": {"a": 6.016, "b": 11.653, "c": 3.578}, "sites": [["Eu", "4g", 0.1272, 0.1504, 0], ["Ru", "4g", 0.1356, 0.4108, 0], ["B", "4h", 0.0247, 0.6899, 0.5], ["B", "4h", 0.1115, 0.5461, 0.5], ["B", "4h", 0.1387, 0.9688, 0.5], ["B", "4h", 0.2165, 0.8159, 0.5]], "relaxed_in": "r²SCAN", "starting_structure": "a calculated one from the Materials Project"}, "values": {"sites": {"Eu": {"isomer_shift_mm_per_s": -3.2, "quadrupole_coupling_mm_per_s": null}}}, "ground_state": {"method": "r²SCAN", "program": "dft", "energy_above_hull_meV_per_atom": 33, "magnetic_order": "ferromagnetic"}, "notes_on_the_results": {"notes": ["At Eu the calculation gives a quadrupole coupling eQVzz of −5.08 mm/s, from Vzz = −4.04 at 54° to its shortest bond (to B) and η = 0.95, with Vzz in 10²¹ V/m².", "No quadrupole coupling is given as a value, since the f shell isn't half full, and this calculation can't be relied on for which of its orbitals are filled.", "No hyperfine field is given, since in our tests at Eu and Gd its contact part was 3 to 8 times the whole measured field.", "The remaining notes are on the crystal's structure and ground state.", "Its Eu has a moment of about 6 μB, which marks it as trivalent, or nearly so. The real trivalent ion has no moment in its ground state, since its orbital moment, which is left out here, cancels its spin. r²SCAN also puts its one empty majority-spin 4f level at or just above the Fermi level, which closes any real gap or makes it far too narrow."]}, "run_times": {"this_property": ["r²SCAN single point with electric field gradients, 2 runs (24 atoms, spin-polarised): 55 s (360 k-points) and 1.9 min (728 k-points) on 16 vCPUs (AMD EPYC)."]}}